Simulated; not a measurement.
{"formula": "ZrO2", "space_group": "P2_1/c", "property": "point defect", "of": {"defect": "Ce on Zr's site"}, "method": {"name": "r²SCAN supercell at one k-point, searched from several starting structures in PBEsol, corrected for its size, and set against HSE06's band edges, with the energies of the states that are stable or nearly so from a larger supercell of 144 atoms", "program": "VASP 6.6.1, with our DFT code for the band edges and the permittivity, and pydefect 0.10.1 for the correction", "known_error": "Levels of a 4f shell weren't checked against measurement, but in r²SCAN Eu's lay 1.1 and 2.9 eV nearer the valence band, in two crystals, than an empirical model of spectra puts them; formation energies were 0.5 eV off for Schottky and Frenkel pairs, nearly all in halides, and a like calculation of neutral oxygen vacancies was 0.8 eV off; those tests had no larger supercell."}, "notes": ["Charges from +2 to −4 were calculated, in a supercell of 72 atoms whose images lie 9.6 Å apart. There, at one mean-value k-point, away from Γ, VASP relaxed 67 defect structures with PBEsol, and then, with r²SCAN, the best at each charge that the defect held. A relaxation stops, often at its first step in the second functional, once it is predicted to gain under 4 meV more in the first or 8 meV in the second, and that gain is counted. One that runs out of steps may have up to 50 meV left. The size correction (after Kumagai and Oba) uses a static permittivity of 17 to 23 by axis.", "Where Ce has a partly filled d or f shell, its levels are less sure, since r²SCAN misplaces such a shell. Spin–orbit coupling is left out, though it is strong in the f shell of Ce.", "An electron that might trap itself beside it wasn't sought. This Ce has no valence electron left to give once the defect's charge is 0, so at +2 the further holes are on the host's atoms. Only the nearest neighbours are listed, so longer bonds may be left out. HSE06 often makes so wide a gap too narrow, by a few tenths of an eV or, in the widest, by over 2 eV, so levels may lie further from one edge or both than is given, and one just inside the true gap may be missed. The edges' error also passes into the formation energies of charged states, and of those with a shallow or localised carrier.", "The remaining notes are on the crystal's structure and ground state.", "The gap in r²SCAN is typically 20 to 30% too narrow, by our tests."], "caution": "Some of these results are doubtful; see the notes after them.", "values": {"host_band_gap_eV": 5.21, "stable_charges": [0, -1], "further_charges_may_be_stable": true, "transition_levels": [{"charges": "0/-1", "above_valence_band_eV": 3.77, "below_conduction_band_eV": 1.44}], "formation_energy_with_fermi_level_at_valence_band_top_eV": {"0": 0.83, "-1": 4.59}, "formation_energy_with_fermi_level_in_mid_gap_eV": 0.83, "growth_for_these_energies": {"favours_the_defect": "most", "chemical_potentials_from_elements_at_0_K_eV": {"Ce": -8.95, "Zr": -9.03}, "in_equilibrium_with": ["solid CeO₂ from the Materials Project"]}, "unpaired_electrons": {"0": 0, "-1": 1}, "capture_of_a_carrier": {"charge_before": -1, "captures": "hole", "zero_phonon_line_eV": 3.77, "relaxation_energy_eV": null, "mean_phonon_energy_meV": null, "huang_rhys_factor": null, "classical_barrier_to_nonradiative_capture_eV": null, "emission_peak_if_radiative_eV": null, "emission_width_at_300_K_eV": null}}, "structure": {"cell": {"a": 5.154, "b": 5.225, "c": 5.332, "beta": 99.41}, "sites": [["Zr", "4e", 0.2239, 0.0422, 0.2903], ["O", "4e", 0.0503, 0.7427, 0.5222], ["O", "4e", 0.4313, 0.1674, 0.6551]], "relaxed_in": "r²SCAN", "starting_structure": "a measured one from the Crystallography Open Database"}, "ground_state": {"method": "r²SCAN", "program": "our DFT code", "energy_above_hull_meV_per_atom": 0, "magnetic_order": "none"}, "notes_on_the_results": {"notes": ["Aligned by the mean electrostatic potential, HSE06's valence-band top lies 0.70 eV below r²SCAN's, and its conduction-band bottom 0.36 eV above r²SCAN's, whose gap is 4.15 eV with the supercell's settings. Unless it is said below, a deep level stays put while those edges move, so its depth changes by that edge's shift.", "With r²SCAN, VASP also relaxed the states that are stable or nearly so in a larger supercell, of 144 atoms whose images lie 12.5 Å apart, and corrected them likewise. That changed their energies by +0.11 eV at +2, 0.00 eV at +1 with the hole trapped, −0.02 eV at 0 and −0.03 eV at −1. The results include those changes, while the structures, the relaxation that follows a capture and any other state's energy are the first cell's. Counting from the valence-band top, the first cell alone gave (+2/0) at 0.52 eV; (0/−1) at 3.77 eV. Not all of that is settled.", "At a charge of 0, it has 7 O at 2.14 to 2.38 Å, where Zr had 7 O at 2.05 to 2.27 Å. At a charge of −1, with one unpaired electron and 90% of the atoms' spin on one Ce, it has 7 O at 2.22 to 2.43 Å, where Zr had 7 O at 2.05 to 2.27 Å. At a charge of +2, it has 7 O at 2.13 to 2.35 Å, where Zr had 7 O at 2.05 to 2.27 Å, and one O atom has moved 1.4 Å off its site, and two O have formed a bond of 1.49 Å.", "At a charge of −1 the defect can capture a hole from the valence-band top, which frees 3.77 eV. The energy that the atoms then give to phonons is too sensitive to the small forces that were left on the initial structure, so it isn't given, and nor is what follows from it. Any error in HSE06's gap passes into these energies. Transitions within Ce's own d or f shells weren't calculated. The hole is taken from its band's edge, though by this method it first traps itself in this crystal, by 0.38 eV, which would lower the zero-phonon line by as much.", "The last two holes at a charge of +2 were also put into the perfect crystal, in the first supercell, with their distortion, and relaxed as the defect was. Their level there is 0.52 eV above the valence-band top. The defect's own level can't be set directly against that, since its size correction puts the whole charge at the guest. With the guest and the pair corrected as two point charges instead, the defect binds each hole 0.02 eV less deeply than the perfect crystal does. The crystal may also hold a deeper pair of another kind, which wasn't sought.", "At a charge of +2 the last two holes are bound hardly more deeply, if at all, than a pair that the perfect crystal holds by itself. So they may well be the host's, and that charge isn't counted. Whether a charge more positive than 0 is stable isn't known, since that turns on an energy that this method can't give.", "These numbers aren't settled, and are only for information. With the Fermi level at the valence-band top, the formation energy came out at −0.07 eV at a charge of +2 and 0.39 eV at +1. Counted from the valence-band top, the runs put the level (+2/0) at 0.45 eV.", "With the Fermi level at the valence-band top, the formation energy is 10.88 eV at a charge of −2. By these runs that charge is never stable, and in a larger cell the defect may not keep it.", "O₂ is taken as no richer than at 1000 K and 1 bar, and all else is at 0 K. With the Fermi level less than 0.61 eV below the conduction-band bottom its energy is below zero, so it would form until it had pushed the Fermi level back.", "This defect has no settled list of stable charges in HSE06 or DD-RSH-CAM, so the functionals aren't compared on those, or on whether it has donor or acceptor levels. The one level that can be compared is (0/−1): r²SCAN and HSE06 put it 72% and 67% of the way up their gaps, and differ by 5% of the gap. Levels that aren't settled in HSE06 or DD-RSH-CAM are left out of this comparison, and the functionals may differ more on those. These results aren't independent: each hybrid starts from r²SCAN's structures and spins and tries no other charge, and r²SCAN takes HSE06's band edges."]}, "run_times": {"this_property": ["Our DFT code, r²SCAN single point (12 atoms, 72 k-points): 8 s on 4 vCPUs (AMD EPYC).", "Our DFT code, HSE06 single point with band energies (12 atoms, 40 k-points, bands at 5 k-points): 29 s on 16 vCPUs (AMD EPYC).", "Our DFT code, r²SCAN single point with band energies (12 atoms, 126 k-points, bands at 4 k-points): 7 s on 4 vCPUs (AMD EPYC).", "Our DFT code, r²SCAN DFPT Γ-point phonons, permittivity and Born charges with their ground state (12 atoms, 72 k-points, further k-points of its own for the field's response): 28 s on 16 vCPUs (Intel Xeon).", "pydefect, finite-size charge corrections, 79 runs: 1 to 5 s each on 4 vCPUs, summing to 3.2 min.", "Its runs, timed or not, include those on the perfect crystal, and any on an element, but not those behind its hull of competing phases."]}}